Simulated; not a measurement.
{"formula": "Ag10Ge3S11", "space_group": "P-1", "property": "refractive index and optical absorption", "method": {"name": "r²SCAN by independent particles, moved to HSE06's gap, without excitons, local fields, phonons or spin–orbit coupling", "program": "dft", "known_error": "In our tests on 54 crystals with direct gaps over 1.2 eV, it missed the refractive index measured below the gap by 3% on average, while Abbe numbers were about a quarter too high, and absorption near the edge was often only half the measured."}, "notes": ["The onsets share the error of HSE06's gap. In our tests on 80 compounds of Cu or Ag, HSE06 missed the measured gap by 0.35 eV on average, and was usually too narrow.", "The remaining notes are on the crystal's structure and ground state.", "r²SCAN puts Cu's and Ag's filled d levels too high, so such a compound's gap is typically 0.6 to 1.1 eV too narrow, and can close."], "caution": "Some of these results are doubtful; see the notes after them.", "structure": {"cell": {"a": 6.477, "b": 12.462, "c": 13.691, "alpha": 69.1, "beta": 80.61, "gamma": 79.34}, "sites": [["Ag", "2i", 0.0079, 0.265, 0.3139], ["Ag", "2i", 0.061, 0.6894, 0.4701], ["Ag", "2i", 0.1016, 0.9652, 0.6527], ["Ag", "2i", 0.209, 0.5831, 0.0335], ["Ag", "2i", 0.2369, 0.4003, 0.8299], ["Ag", "2i", 0.29, 0.8373, 0.1227], ["Ag", "2i", 0.2838, 0.3591, 0.6298], ["Ag", "2i", 0.3201, 0.0258, 0.8994], ["Ag", "2i", 0.3316, 0.7312, 0.8104], ["Ag", "2i", 0.3995, 0.9653, 0.2949], ["Ge", "2i", 0.1953, 0.181, 0.0641], ["Ge", "2i", 0.2982, 0.5154, 0.3017], ["Ge", "2i", 0.4849, 0.2067, 0.4598], ["S", "2i", 0.0261, 0.3349, 0.1064], ["S", "2i", 0.0302, 0.5277, 0.6614], ["S", "2i", 0.1062, 0.0135, 0.1808], ["S", "2i", 0.1089, 0.2057, 0.9057], ["S", "2i", 0.1823, 0.8682, 0.5148], ["S", "2i", 0.2819, 0.1532, 0.6133], ["S", "2i", 0.3228, 0.6872, 0.3084], ["S", "2i", 0.3951, 0.1719, 0.3283], ["S", "2i", 0.4554, 0.8217, 0.9462], ["S", "2i", 0.4757, 0.4971, 0.1537], ["S", "2i", 0.4842, 0.3977, 0.4341]], "relaxed_in": "r²SCAN", "starting_structure": "a guess, made by putting other elements into another crystal's structure, and relaxing or resizing it with learned potentials"}, "values": {"refractive_index_at_long_wavelengths": 2.6, "electronic_permittivity": 6.76, "refractive_index_at_589_nm": 2.83, "refractive_index_at_589_nm_by_polarisation": {"at 35° from a": 2.81, "at 46° from c": 2.84, "at 48° from b": 2.86}, "birefringence_at_long_wavelengths": 0.056, "birefringence_at_589_nm": 0.046, "abbe_number": null, "onset_of_direct_absorption_at_1_per_μm_eV": 2.41, "onset_above_band_gap_eV": 0.58, "onset_of_direct_absorption_at_10_per_μm_eV": 3.1, "direct_absorption_at_589_nm_per_μm": 0.15, "efficiency_of_an_ideal_solar_cell_0.5_μm_thick_by_direct_absorption_percent": 12.0}, "ground_state": {"method": "r²SCAN", "program": "dft", "energy_above_hull_meV_per_atom": 1, "magnetic_order": "none"}, "notes_on_the_results": {"notes": ["Every transition is moved up by 0.64 eV, which makes the least direct gap 2.08 eV, as in HSE06. The band gap in HSE06 is 1.83 eV, and without phonons nothing is absorbed between the two.", "The transition across r²SCAN's least direct gap, at Γ, is weak: its Kane energy 2|p|²/m is 0.36 eV, as a mean over polarisations. The first transition at that point whose mean Kane energy is 1 eV or more lies 0.45 eV higher.", "Direct absorption that is under 1 per μm, but can still matter in a thick piece, begins at the least direct gap of 2.08 eV.", "Some polarisation reaches 1 per μm at 2.23 eV, and at 2.54 eV all of them do, a spread of 0.31 eV. The first polarisation lies at 39° from b and the last at 23° from c, 89° apart.", "Up to 9 eV, the mean ε₂, smoothed by 0.1 eV, has a peak of 8.1 at 5.7 eV.", "Light of 589 nm lies above the direct gap, so the index there is the real part of a complex one, which we haven't tested and which can change fast with the wavelength. The mean index rises by 0.2376 from 656 to 486 nm, for an Abbe number of 7.7, which doesn't count, since the crystal absorbs at or near those wavelengths.", "Sunlight (AM1.5G) offers 18.9 mA/cm² above the band gap of 1.83 eV, of which a film 500 nm thick on a mirror, with no reflection at its front, absorbs 8.6 by direct transitions. With only the radiative loss of a perfect absorber with that gap, a film's efficiency would be 12.0%."]}, "run_times": {"this_property": ["HSE06 single point with band energies (48 atoms, 4 k-points, bands at 7 k-points): 57 s on 32 vCPUs (AMD EPYC).", "r²SCAN single point with independent-particle optics (48 atoms, 24 k-points, 12-point k-mesh for the optics, 488 bands, k·p interpolation between the k-points): 98 s on 16 vCPUs (AMD EPYC).", "r²SCAN single point with independent-particle optics (48 atoms, 24 k-points, 1 k-point for the optics, 67 empty bands): 44 s on 16 vCPUs (AMD EPYC).", "Together these used 68 vCPU-minutes."]}}